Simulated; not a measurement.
{"formula": "LaTiSb2", "space_group": "P4/nmm", "property": "Mössbauer parameters", "of": {"nucleus": "121Sb"}, "method": {"name": "r²SCAN+rVV10", "program": "dft", "known_error": "In our tests its isomer shifts missed 16 measured ones by 0.5 mm/s on average, and its quadrupole couplings missed 83 measured ones of various elements, three of them Sb's, by 10% in the median."}, "notes": ["The parameters are for atoms at rest. Velocities are for the γ ray of 37.13 keV. The coupling is eQVzz, for the ground level's tabulated quadrupole moment Q of −543 mb (Stone, IAEA, INDC(NDS)-0833, 2021). A site's number counts its element's sites in the structure's order.", "The hyperfine field rests on the calculated magnetic order, leaves out its orbital and dipolar parts, and isn't given as a value. At Sb in Pd₂MnSb it was 15% too large (Phys. Rev. C 13, OSTI 7362589).", "The isomer shift is against InSb, from the density at the nucleus by a straight line that is fitted to the measured shifts of 16 sites. In our tests that line put InSb itself at +0.47 mm/s, and not at zero. How well it ranks similar crystals hasn't been tested.", "Spin–orbit coupling is left out, which can move the gradients at and beside Sb. In our tests it moved some heavy elements' by next to nothing, and Bi's in Bi₂Se₃ by over half.", "The gradients are those of the magnetic state, whose order, uneven filling of the orbitals or slight distortion can give a site a gradient or an asymmetry that the structure's symmetry forbids.", "The remaining notes are on the crystal's structure and ground state.", "r²SCAN+rVV10 can give a metal moments that are too large, or that the real one lacks, and can choose the wrong order."], "caution": "The crystal's structure or ground state is in some doubt; see the notes after the results.", "values": {"sites": {"Sb1": {"isomer_shift_mm_per_s": -0.76, "quadrupole_coupling_mm_per_s": 16.43, "Vzz_1e21_V_per_m2": -37.5, "asymmetry": 0, "Vzz_axis": "along c", "contact_hyperfine_field_T": null}, "Sb2": {"isomer_shift_mm_per_s": 1.6, "quadrupole_coupling_mm_per_s": 0.31, "Vzz_1e21_V_per_m2": -0.71, "asymmetry": 0, "Vzz_axis": "along c", "contact_hyperfine_field_T": null}}, "mean_isomer_shift_mm_per_s": 0.42}, "structure": {"origin_choice": 2, "cell": {"a": 4.308, "c": 11.454}, "sites": [["La", "2c", 0.25, 0.25, 0.2768], ["Ti", "2a", 0.75, 0.25, 0], ["Sb", "2b", 0.75, 0.25, 0.5], ["Sb", "2c", 0.25, 0.25, 0.8364]], "relaxed_in": "r²SCAN+rVV10", "starting_structure": "a calculated one from the Open Quantum Materials Database"}, "ground_state": {"method": "r²SCAN+rVV10", "program": "dft", "energy_above_hull_meV_per_atom": 84, "magnetic_order": "antiferromagnetic", "kind_of_order_is_decided_in_this_method": false}, "notes_on_the_results": {"notes": ["At Sb1 the calculation gives a contact hyperfine field of zero.", "At Sb2 the calculation gives a contact hyperfine field of size 6.9 T.", "By Löwdin's projections, Sb1's valence shell holds 1.63 s and 3.41 p electrons, of which the p orbital along the axis of Vzz holds 1.38 electrons, and the two across it 1.01 each on average; Sb2's valence shell holds 1.53 s and 3.90 p electrons, of which the p orbital along the axis of Vzz holds 1.32 electrons, and the two across it 1.29 each on average. These counts move charge from anions to cations, so they compare only between sites with like neighbours, and to about 0.03 electron. In our tests such counts followed large changes of a gradient, but not always those of about 10%. In a few test crystals an s electron was worth about −19 mm/s of shift, and a p electron +1.", "The remaining notes are on the crystal's structure and ground state.", "The magnetic order is undecided, since the lowest states are too close to rank with confidence."]}, "run_times": {"this_property": ["r²SCAN+rVV10 single point with electric field gradients, 2 runs (16 atoms, spin-polarised): 85 s (484 k-points) and 99 s (256 k-points) on 16 vCPUs (Intel Xeon).", "r²SCAN+rVV10 single point (16 atoms, 256 k-points, spin-polarised): 72 s on 16 vCPUs (Intel Xeon).", "Together these used 68 vCPU-minutes."]}}